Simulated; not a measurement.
{"formula": "Ba2PbAs2O6", "space_group": "R-3m", "property": "spin–orbit splittings at the band edges", "method": {"name": "r²SCAN with spin–orbit coupling", "program": "dft", "known_error": "In our tests on 11 semiconductors with no atom heavier than tellurium, r²SCAN's split-off energies were typically 5% under the measured ones (in Carrier and Wei, arXiv:cond-mat/0403409), while its gaps are usually too narrow, and its spin splittings have had only one test against measurement (Sakano et al., arXiv:1205.3005)."}, "notes": ["The bands, and so the gap, were made self-consistent with spin–orbit coupling, with no atom moved.", "The crystal has an inversion, which with time reversal keeps every level twofold, so no band's spins are split.", "Coordinates of k are in the reciprocal axes of the conventional cell.", "The remaining notes are on the crystal's structure and ground state.", "The gap in r²SCAN is typically 20 to 30% too narrow, by our tests.", "With spin–orbit coupling a gap in r²SCAN is usually too narrow, so it needn't be nearer the real one than the gap without."], "values": {"r²SCAN_gap_without_the_coupling_eV": 2.99, "r²SCAN_gap_with_the_coupling_eV": 2.75, "valence_top_at": "near k = (0.17, 0.17, 1.5)", "conduction_bottom_at": "near k = (0.02, 0.17, 0.04)", "valence_spin_splitting_meV": 0, "valence_spin_splitting_coefficient_α_eV_Å": 0, "conduction_spin_splitting_meV": 0, "conduction_spin_splitting_coefficient_α_eV_Å": 0}, "structure": {"cell": {"a": 5.777, "c": 19.78}, "sites": [["Ba", "6c", 0, 0, 0.2035], ["Pb", "3a", 0, 0, 0], ["As", "6c", 0, 0, 0.3896], ["O", "18h", 0.1581, 0.8419, 0.5717]], "relaxed_in": "r²SCAN", "starting_structure": "a calculated one from the Alexandria database"}, "ground_state": {"method": "r²SCAN", "program": "dft", "energy_above_hull_meV_per_atom": 80, "magnetic_order": "none"}, "notes_on_the_results": {"notes": ["Without the coupling, neither edge is a threefold level that lies clear of the other bands, so no split-off energy is given."]}, "run_times": {"this_property": ["r²SCAN+SOC single point with band energies (11 atoms, 4×4×4 k-mesh, with a search for the band edges over many further k-points): 12 s on 16 vCPUs (Intel Xeon)."]}}